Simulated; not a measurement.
{"series": "recombinative desorption, as the reaction changes (crystal: 4H-SiC; face: (0001) with bilayer steps; cover of the other sites: H; site: two neighbouring atoms of a step's edge)", "what_changes": "the reaction", "about": "These values are gathered from the members' own records, and the series may have further members that aren't given here. A pair of members is compared in the methods that have both. The methods disagree on it if two put it in opposite orders, each by more than any stated margin, and it's otherwise too close to tell if one is within that margin. Signs are counted likewise. A percentage is null where the mean size is within the margin. Agreement between methods doesn't show that they're right.", "quantities": [{"quantity": "the largest rise on the whole way from the reactants to the products, any desorption included, in eV", "methods_and_checks": ["Plane-wave PAW DFT on slabs in the DFT code, with no zero-point terms. A learned potential proposed the structures, r²SCAN+rVV10 converged them, and any other method is a single point on those. This sort of step missed our check against measurements. Against 6 measured barriers to the desorption of H₂ from Si, Ge and diamond, and of HCl and HBr from Ge, with zero-point terms added and the lowest of our mechanisms for each, r²SCAN+rVV10 was off by 0.33 eV on average (15% of their mean size), and too high in 4. On the same structures the error was 0.34 eV (15%) in HSE06-D3(BJ), 0.43 eV (19%) in rev-vdW-DF2, 0.49 eV (21%) in RPBE. Of 8 differences over 0.3 eV between those cases, r²SCAN+rVV10 had the right sign in 8, and was off by 0.63 eV (39%) on average. Most of the references rest on desorption peaks with an assumed prefactor, and are uncertain by about 15%. The largest misses, on diamond, are each for one mechanism. RPBE has no dispersion term, so can put a state that dispersion binds, as it does a large adsorbed molecule, far too high. The methods' agreement is therefore also counted without it."], "members": [{"member": "Br* + H* → HBr(g), at two neighbouring atoms of a step's edge (C–Br and C–H)", "note": "No saddle was found. Its own record lists a doubt.", "r²SCAN+rVV10": 3.08, "HSE06-D3(BJ)": 3.42, "rev-vdW-DF2": 3.24, "RPBE": 2.51, "ωB97M-V": 3.56}, {"member": "CH₃* + H* → CH₄(g), at two neighbouring atoms of a step's edge (C–CH₃ and C–H)", "note": "Its own record lists a doubt. One of its bonds parts where no saddle was located, so its value may be too low.", "r²SCAN+rVV10": 3.47, "HSE06-D3(BJ)": 3.78, "rev-vdW-DF2": 3.6, "RPBE": 3.34, "ωB97M-V": 4.08}, {"member": "Cl* + H* → HCl(g), at two neighbouring atoms of a step's edge (C–Cl and C–H)", "note": "No saddle was found, and the barrier is unknown."}, {"member": "F* + H* → HF(g), at two neighbouring atoms of a step's edge (C–F and C–H)", "note": "Its own record lists a doubt.", "r²SCAN+rVV10": 3.17, "HSE06-D3(BJ)": 3.58, "rev-vdW-DF2": 3.04, "RPBE": 2.93}, {"member": "H* + H* → H₂(g), at two neighbouring atoms of a step's edge (C–H and C–H)", "note": "Its own record lists a doubt. One of its bonds parts where no saddle was located, so its value may be too low.", "r²SCAN+rVV10": 4.53, "HSE06-D3(BJ)": 4.75, "rev-vdW-DF2": 4.55, "RPBE": 4.51, "ωB97M-V": 5.11}], "agreement": {"margin": 0.03, "all methods but RPBE": {"on_each_member's_sign": {"agree": 4, "disagree": 0}, "on_each_pair's_order": {"agree": 5, "disagree": 1}}, "all methods": {"on_each_member's_sign": {"agree": 4, "disagree": 0}, "on_each_pair's_order": {"agree": 5, "disagree": 1}}, "HSE06-D3(BJ) against r²SCAN+rVV10": {"on_each_member's_sign": {"agree": 4, "disagree": 0}, "on_each_pair's_order": {"agree": 6, "disagree": 0}, "mean_difference": 0.32, "mean_absolute_difference_as_percent_of_the_mean_size": 9.0, "mean_absolute_difference_in_changes_between_members_as_percent_of_their_mean_size": 12.9}, "rev-vdW-DF2 against r²SCAN+rVV10": {"on_each_member's_sign": {"agree": 4, "disagree": 0}, "on_each_pair's_order": {"agree": 5, "disagree": 1}, "mean_difference": 0.045, "mean_absolute_difference_as_percent_of_the_mean_size": 3.1, "mean_absolute_difference_in_changes_between_members_as_percent_of_their_mean_size": 21.1}, "ωB97M-V against r²SCAN+rVV10": {"on_each_member's_sign": {"agree": 3, "disagree": 0}, "on_each_pair's_order": {"agree": 3, "disagree": 0}, "mean_difference": 0.557, "mean_absolute_difference_as_percent_of_the_mean_size": 15.1, "mean_absolute_difference_in_changes_between_members_as_percent_of_their_mean_size": 9.0}, "RPBE against r²SCAN+rVV10": {"on_each_member's_sign": {"agree": 4, "disagree": 0}, "on_each_pair's_order": {"agree": 6, "disagree": 0}, "mean_difference": -0.24, "mean_absolute_difference_as_percent_of_the_mean_size": 6.7, "mean_absolute_difference_in_changes_between_members_as_percent_of_their_mean_size": 37.8}}}, {"quantity": "the reaction energy, in eV", "methods_and_checks": ["Plane-wave PAW DFT on slabs in the DFT code, with no zero-point terms. A learned potential proposed the structures, r²SCAN+rVV10 converged them, and any other method is a single point on those. This sort of step missed our check against measurements. Against 6 measured barriers to the desorption of H₂ from Si, Ge and diamond, and of HCl and HBr from Ge, with zero-point terms added and the lowest of our mechanisms for each, r²SCAN+rVV10 was off by 0.33 eV on average (15% of their mean size), and too high in 4. On the same structures the error was 0.34 eV (15%) in HSE06-D3(BJ), 0.43 eV (19%) in rev-vdW-DF2, 0.49 eV (21%) in RPBE. Of 8 differences over 0.3 eV between those cases, r²SCAN+rVV10 had the right sign in 8, and was off by 0.63 eV (39%) on average. Most of the references rest on desorption peaks with an assumed prefactor, and are uncertain by about 15%. The largest misses, on diamond, are each for one mechanism. RPBE has no dispersion term, so can put a state that dispersion binds, as it does a large adsorbed molecule, far too high. The methods' agreement is therefore also counted without it."], "members": [{"member": "Br* + H* → HBr(g), at two neighbouring atoms of a step's edge (C–Br and C–H)", "note": "Its own record lists a doubt.", "r²SCAN+rVV10": 3.08, "HSE06-D3(BJ)": 3.42, "rev-vdW-DF2": 3.24, "RPBE": 2.51, "ωB97M-V": 3.56}, {"member": "CH₃* + H* → CH₄(g), at two neighbouring atoms of a step's edge (C–CH₃ and C–H)", "note": "Its own record lists a doubt.", "r²SCAN+rVV10": 2.93, "HSE06-D3(BJ)": 3.27, "rev-vdW-DF2": 3.1, "RPBE": 2.39, "ωB97M-V": 3.46}, {"member": "Cl* + H* → HCl(g), at two neighbouring atoms of a step's edge (C–Cl and C–H)", "note": "Its own record lists a doubt.", "r²SCAN+rVV10": 2.96, "HSE06-D3(BJ)": 3.24, "rev-vdW-DF2": 3.14, "RPBE": 2.44, "ωB97M-V": 3.44}, {"member": "F* + H* → HF(g), at two neighbouring atoms of a step's edge (C–F and C–H)", "note": "Its own record lists a doubt.", "r²SCAN+rVV10": 2.57, "HSE06-D3(BJ)": 2.66, "rev-vdW-DF2": 2.73, "RPBE": 2.24}, {"member": "H* + H* → H₂(g), at two neighbouring atoms of a step's edge (C–H and C–H)", "note": "Its own record lists a doubt.", "r²SCAN+rVV10": 4.16, "HSE06-D3(BJ)": 4.44, "rev-vdW-DF2": 4.21, "RPBE": 3.93, "ωB97M-V": 4.65}], "agreement": {"margin": 0.03, "all methods but RPBE": {"on_each_member's_sign": {"agree": 5, "disagree": 0}, "on_each_pair's_order": {"agree": 9, "disagree": 0, "too_close_to_tell": 1}}, "all methods": {"on_each_member's_sign": {"agree": 5, "disagree": 0}, "on_each_pair's_order": {"agree": 9, "disagree": 0, "too_close_to_tell": 1}}, "HSE06-D3(BJ) against r²SCAN+rVV10": {"on_each_member's_sign": {"agree": 5, "disagree": 0}, "on_each_pair's_order": {"agree": 9, "disagree": 0, "too_close_to_tell": 1}, "mean_difference": 0.266, "mean_absolute_difference_as_percent_of_the_mean_size": 8.5, "mean_absolute_difference_in_changes_between_members_as_percent_of_their_mean_size": 16.8}, "rev-vdW-DF2 against r²SCAN+rVV10": {"on_each_member's_sign": {"agree": 5, "disagree": 0}, "on_each_pair's_order": {"agree": 9, "disagree": 0, "too_close_to_tell": 1}, "mean_difference": 0.144, "mean_absolute_difference_as_percent_of_the_mean_size": 4.6, "mean_absolute_difference_in_changes_between_members_as_percent_of_their_mean_size": 8.1}, "ωB97M-V against r²SCAN+rVV10": {"on_each_member's_sign": {"agree": 4, "disagree": 0}, "on_each_pair's_order": {"agree": 5, "disagree": 0, "too_close_to_tell": 1}, "mean_difference": 0.495, "mean_absolute_difference_as_percent_of_the_mean_size": 15.1, "mean_absolute_difference_in_changes_between_members_as_percent_of_their_mean_size": 4.2}, "RPBE against r²SCAN+rVV10": {"on_each_member's_sign": {"agree": 5, "disagree": 0}, "on_each_pair's_order": {"agree": 9, "disagree": 0, "too_close_to_tell": 1}, "mean_difference": -0.438, "mean_absolute_difference_as_percent_of_the_mean_size": 13.9, "mean_absolute_difference_in_changes_between_members_as_percent_of_their_mean_size": 26.7}}}]}